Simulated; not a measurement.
{"formula": "BaSe3", "space_group": "P-42_1m", "property": "vacancy", "of": {"defect": "Ba vacancy", "charge": 0}, "method": {"name": "r²SCAN+rVV10 supercell, relaxed in a fixed cell", "program": "dft", "known_error": "In 25 pure metals the vacancy's energy was 0.3 eV from the measured one on average and up to 1.1 eV off, and five vacancies other than O's in compounds with a gap were 0.2 to 1.1 eV too low; no alloy or metallic compound was checked, and of magnetic compounds only two oxides, whose O vacancies were 0.3 and 0.9 eV too high."}, "notes": ["It is in a supercell of 64 atoms that repeats every 13.3 Å.", "In the compound the chemical potential of Ba is at most its element's, and wherever it is lower, the vacancy costs less by as much.", "Only the neutral defect was calculated, though in a crystal with a gap a charged one may cost less.", "The remaining notes are on the crystal's structure and ground state.", "The gap in r²SCAN+rVV10 is typically 20 to 30% too narrow, by our tests."], "caution": "The crystal's structure or ground state is in some doubt; see the notes after the results.", "structure": {"cell": {"a": 7.297, "c": 4.233}, "sites": [["Ba", "2a", 0, 0, 0], ["Se", "2c", 0, 0.5, 0.1713], ["Se", "4e", 0.1917, 0.6917, 0.4848]], "relaxed_in": "r²SCAN+rVV10", "starting_structure": "a measured one from the Crystallography Open Database"}, "values": {"formation_energy_with_its_atom_put_in_its_element_eV": 6.94, "the_same_with_no_atom_moved_eV": 7.06, "element_as": "bcc Ba (space group Im-3m)", "change_of_net_moment_muB": 0.0}, "ground_state": {"method": "r²SCAN+rVV10", "program": "dft", "energy_above_hull_meV_per_atom": 0, "magnetic_order": "none"}, "notes_on_the_results": {"notes": ["Relaxing moves the nearest atoms: 12 Se by under 0.01 Å on average.", "The crystal's gap in r²SCAN+rVV10 is 1.32 eV, and the vacancy leaves 2.0 empty states about 0.1 eV above the valence band.", "A learned potential (PET-OMat) gave DFT its first guess, and found no other low minimum by pushing the atoms around this vacancy. Four further starting structures for DFT had a new bond between two of the vacancy's anions. Those gave no clearly lower form.", "The remaining notes are on the crystal's structure and ground state.", "Learned potentials relaxed some other structures of this formula and put them higher, and DFT didn't calculate them, so one may still be lower."]}, "run_times": {"this_property": ["The learned potential PET-OMat, relaxations of a supercell with a vacancy (63 atoms, 1 defect position): 26 s on 16 vCPUs (Intel Xeon).", "r²SCAN+rVV10 relaxation in a fixed cell, 11 runs (4 k-points): from 23 s (64 atoms, 5 steps) to 86 s (63 atoms, spin-polarised, 4 steps) on 16 vCPUs, summing to 10 min.", "r²SCAN+rVV10 single point, 13 runs (63 atoms, spin-polarised): from 34 s (4 k-points) to 56 s (2×2×2 k-mesh) on 16 vCPUs, summing to 9.9 min.", "r²SCAN+rVV10 single point, 2 runs (8 atoms): 8 s (32 k-points) and 8 s (64 k-points) on 4 vCPUs (AMD EPYC).", "Together these used 5.5 vCPU-hours.", "Its runs, timed or not, include those on the perfect crystal, but not any shared ones behind its element's energy."]}}